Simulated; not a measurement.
{"formula": "La2Co3Si5", "space_group": "Ibam", "property": "relaxed structure and formation energy", "method": {"name": "r²SCAN", "program": "dft", "known_error": "On magnetic metals in our tests, it missed measured formation enthalpies by 0.08 eV per atom and volumes by 2% on average. Its competing phases and elements may have used any of our builds. Put on one zero, their energies agreed within 0.13 meV per atom in nine of ten, but about one magnetic run in fifty ended in another state."}, "notes": ["The hull is built from a list of measured and predicted phases of these elements, in the same method. Most of those were relaxed by a learned potential and then loosely by DFT, which in a few left the potential's cell as it was.", "In our tests the cohesive energies of 22 transition metals missed by 0.4 eV per atom on average, and a compound carries its elements' errors in proportion.", "The states at the Fermi level are averaged over about 0.1 eV.", "A label such as Co1 counts that element's sites, in the structure's order.", "The formation energy is relative to double hcp La, ferromagnetic fcc Co (lower in r²SCAN than its usual form) and diamond Si.", "r²SCAN puts the magnetic metals Cr, Fe and Co too low in energy beside many of their compounds, so one that has been made can seem unstable, most of all where that element is among its competing phases. In our tests, the formation energies of CoSb, Co₂P, Zr₂Co, HfCo₂, FeGe, FeSi and Cr₃Si lay about 0.1 to 0.2 eV per atom above measured ones, but those of Pt's alloys with Cr or Fe (CrPt₃, FePt, FePt₃ and Fe₃Pt) lay about as far below.", "r²SCAN can give a metal moments that are too large, or that the real one lacks, and can choose the wrong order."], "caution": "Some of these results are doubtful; see the notes after them.", "values": {"formation_energy_eV_per_atom": -0.62, "energy_above_hull_meV_per_atom": 40, "cohesive_energy_eV_per_atom": 5.16, "band_gap_eV": 0.0, "states_at_fermi_level_per_eV_per_atom": 0.52, "unenhanced_sommerfeld_coefficient_mJ_per_K2_per_mol_of_atoms": 1.23, "density_g_per_cm3": 6.12, "volume_Å3_per_atom": 16.14, "magnetic_order": "antiferromagnetic", "kind_of_order_is_decided_in_this_method": false, "net_moment_μB_per_formula_unit": 0.0, "dimensions_of_bonding": 3, "is_polar": false, "nearest_neighbours_Å": {"Co–Si": 2.31, "La–Si": 2.95}, "neighbours": {"La": "10 Si at 2.95 to 3.18 Å, 7 Co at 3.07 to 3.45 Å and 2 La at 4.00 Å [1 more Si at 3.92 Å]", "Co1": "6 Si (4 at 2.35 and 2 at 2.80 Å), 2 Co at 2.88 Å and 4 La at 3.26 Å", "Co2": "5 Si (2 at 2.31, 2 at 2.38 and 1 at 2.39 Å) and 4 La (1 at 3.07, 2 at 3.13 and 1 at 3.28 Å)", "Si1": "4 Co at 2.38 Å, 4 Si (2 at 2.88 and 2 at 2.96 Å) and 4 La at 3.13 Å", "Si2": "3 Co (2 at 2.31 and 1 at 2.80 Å), 2 Si at 2.54 Å and 4 La (2 at 3.12 and 2 at 3.18 Å) [3 more Si at 2.88 to 2.96 Å]", "Si3": "3 Co (2 at 2.35 and 1 at 2.39 Å), 2 Si at 2.54 Å and 4 La (1 at 2.95, 2 at 3.10 and 1 at 3.18 Å)"}, "lowest_mixture_of_other_formulas": [{"formula": "LaCoSi2", "space_group": "R-3m", "share_of_atoms": 0.8, "formation_energy_eV_per_atom": -0.705, "structure_is_from": "Alexandria"}, {"formula": "CoSi", "space_group": "P2_13", "share_of_atoms": 0.2, "formation_energy_eV_per_atom": -0.479, "structure_is_from": "the Materials Project"}], "energy_above_that_mixture_meV_per_atom": 40}, "structure": {"cell": {"a": 9.73, "b": 11.525, "c": 5.755}, "sites": [["La", "8j", 0.241, 0.3702, 0], ["Co", "4a", 0, 0, 0.25], ["Co", "8j", 0.114, 0.6337, 0], ["Si", "4b", 0.5, 0, 0.25], ["Si", "8g", 0, 0.2429, 0.25], ["Si", "8j", 0.1428, 0.1068, 0]], "relaxed_in": "r²SCAN", "before_relaxation": {"source": "a calculated one from the Open Quantum Materials Database", "space_group": "C2/c", "cell": {"a": 11.097, "b": 11.734, "c": 5.651, "beta": 119.13}, "sites": [["La", "8f", 0.2346, 0.1333, 0.2369], ["Co", "4e", 0, 0.5047, 0.25], ["Co", "8f", 0.1008, 0.1367, 0.6254], ["Si", "4e", 0, 0.0087, 0.25], ["Si", "4e", 0, 0.2675, 0.25], ["Si", "4e", 0, 0.7193, 0.25], ["Si", "8f", 0.153, 0.3984, 0.1561]]}}, "notes_on_the_results": {"notes": ["DFT reaches this structure both by itself and after a learned potential has taken the relaxation's first steps. No distortion of lower symmetry was looked for, except any that an order of spins or orbitals brings, so the crystal may be unstable against one.", "The crystal's relaxation began in space group C2/c with 20 atoms in the primitive cell, and ended within 0.03 Å of the higher symmetry of space group Ibam.", "No other structure of this formula was found to lie lower.", "The relaxed crystal is itself among the listed phases, one built by analogy with a form of Ce₂Co₃Si₅.", "The magnetic order is undecided, since the lowest states are too close to rank with confidence."]}, "run_times": {"relaxation_and_ground_state": ["The learned potential PET-OMat, first guess at the structure, which DFT may not use (20 atoms): 11 s on 4 vCPUs (AMD EPYC).", "r²SCAN single point, 2 runs (20 atoms, 32 k-points, spin-polarised): 20 s each on 4 vCPUs (AMD EPYC).", "r²SCAN single point, 12 runs (light settings): from 6 s (20 atoms, 96 k-points) to 81 s (80 atoms, 36 k-points, spin-polarised) on 16 vCPUs, summing to 6.1 min.", "r²SCAN relaxation, 8 runs: from 18 s (20 atoms, 45 k-points, spin-polarised, 9 steps) to 97 s (40 atoms, 162 k-points, spin-polarised, 3 steps) on 16 vCPUs, summing to 7.3 min.", "r²SCAN single point with band energies (40 atoms, 162 k-points, bands at 198 k-points, spin-polarised): 6.0 min on 16 vCPUs (Intel Xeon).", "Together these used 5.2 vCPU-hours."]}}